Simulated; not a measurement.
{"material": "amorphous Si₀.₆Al₀.₄O₁.₁N₀.₄₇ on GaN", "family": "amorphous insulators on GaN and silicon carbide", "design": {"channel": "GaN", "host": "Si", "guest": "Al", "share": 0.4, "nitrogen": 0.3}, "what": "one periodic stack of amorphous Si₀.₆Al₀.₄O₁.₁N₀.₄₇ and GaN(0001), with two interfaces", "formula": "Al20Ga120H18N146O60Si30", "method": "Quenched from the melt with the learned potential PET-MAD, and partly relaxed in r²SCAN with the channel's inner planes held. The barriers use this stack's line-up, HSE06 edges for the channel, and dielectric-dependent PBE0 edges for the vibrating glass. The channel is two mirrored halves, whose backs are capped with hydrogen and face each other across a gap.", "check_against_measurements": {"summary": "Barriers for holes were compared with 18 photoemission values from three groups, mostly of simple oxides on GaN. A change of insulator within one group's values was 0.63 eV off, against 1.03 eV for predicting no change, but among the metal oxides alone it was hardly better than predicting no change. Barriers for electrons failed the same check (1.6 eV off, no better than no change), and oxynitrides, the interface's own dipole and the other properties are unchecked.", "properties": {"barrier for holes": {"bar": "missed, with an error in a change of 0.63 eV, where 0.5 was allowed and predicting no change gives 1.03", "least_change_taken_as_resolved": "0.65 eV"}}, "failed": {"barrier for electrons": "an error in a change of 1.63 eV, against a bar of 0.50 and 1.60 for predicting no change"}}, "known_limit": "Against 12 measured cases on GaN and SiC, ten of this method's conduction edges were within about 0.8 eV, as often high as low. MgO's was about 3 eV too low, and that of an oxide of Al and Ti 1.5 eV too high. So a change in the barrier for electrons between insulators was no better than predicting none.", "caveats": ["By our own rule, a cell is partly crystallised if its cations' strongest Bragg peak is over half a perfect crystal's. Glassy ones have 0.15 to 0.4 of it, and some lie between.", "The hybrid's gaps of these glasses can miss those of real films by about 2 eV either way. Silica's is 9.9 eV against a measured 8.9 (Afanas'ev and Stesmans, 2000), and MgO's barriers on GaN are 2.3 eV for holes and 0.1 for electrons, against a measured 1.2 and 2.8 (Supardan and colleagues, 2019)."], "against_photoemission": "This very pair wasn't compared. In the check's SiO₂ on GaN, the barrier for holes is within 0.1 eV of the median of 2 series of measurements (whose values span 1.2 eV). Nitrogen moves the valence edge, and this design may miss by another amount.", "quench_ps": 13.8, "partly_crystallised": false, "strongest_bragg_peak_of_the_cations": 0.175, "barriers_ev": {"electrons": 2.364, "holes": 0.764}, "r2scan_gap_at_one_k_point_ev": 1.437, "largest_force_left_ev_angstrom": 0.124, "structure_from_learned_potential": {"lattice_angstrom": [[9.567, 5.524, 0.0], [-9.567, 5.524, 0.0], [0.0, 0.0, 48.061]], "sites_fractional": [["Ga", 0.0099, 0.5003, 0.583], ["Ga", 0.1671, 0.8339, 0.5779], ["Ga", 0.0066, 0.9986, 0.5859], ["Ga", 0.1596, 0.3264, 0.5815], ["Ga", 0.3135, 0.6605, 0.5878], ["Ga", 0.333, 0.1694, 0.5845], ["Ga", 0.5006, 0.494, 0.5805], ["Ga", 0.654, 0.8283, 0.5841], ["Ga", 0.4967, 0.9926, 0.5872], ["Ga", 0.6682, 0.3282, 0.5853], ["Ga", 0.8362, 0.6662, 0.5854], ["Ga", 0.8291, 0.1633, 0.5801], ["N", 0.1633, 0.6698, 0.5676], ["N", 0.3354, 0.0026, 0.5721], ["N", 0.1672, 0.1649, 0.5696], ["N", 0.3309, 0.4983, 0.5721], ["N", 0.4927, 0.8283, 0.5701], ["N", 0.5034, 0.329, 0.5691], ["N", 0.669, 0.6683, 0.5712], ["N", 0.8321, 0.9938, 0.5731], ["N", 0.6618, 0.1612, 0.5702], ["N", 0.8364, 0.4971, 0.5726], ["N", 0.999, 0.8326, 0.5699], ["N", 0.9953, 0.3278, 0.5685], ["Ga", 0.1673, 0.6665, 0.5283], ["Ga", 0.336, 0.002, 0.5301], ["Ga", 0.1671, 0.1661, 0.5296], ["Ga", 0.333, 0.5012, 0.5304], ["Ga", 0.4986, 0.8329, 0.5304], ["Ga", 0.5007, 0.3322, 0.5293], ["Ga", 0.6678, 0.6679, 0.5301], ["Ga", 0.8332, 0.9981, 0.5305], ["Ga", 0.6647, 0.1659, 0.5298], ["Ga", 0.8335, 0.4994, 0.5308], ["Ga", 0.9988, 0.8332, 0.5293], ["Ga", 0.9996, 0.3331, 0.5286], ["N", 0.0, 0.5, 0.5164], ["N", 0.1667, 0.8333, 0.5164], ["N", 0.0, 0.0, 0.5164], ["N", 0.1667, 0.3333, 0.5164], ["N", 0.3333, 0.6667, 0.5164], ["N", 0.3333, 0.1667, 0.5164], ["N", 0.5, 0.5, 0.5164], ["N", 0.6667, 0.8333, 0.5164], ["N", 0.5, 0.0, 0.5164], ["N", 0.6667, 0.3333, 0.5164], ["N", 0.8333, 0.6667, 0.5164], ["N", 0.8333, 0.1667, 0.5164], ["Ga", 0.0, 0.5, 0.4757], ["Ga", 0.1667, 0.8333, 0.4757], ["Ga", 0.0, 0.0, 0.4757], ["Ga", 0.1667, 0.3333, 0.4757], ["Ga", 0.3333, 0.6667, 0.4757], ["Ga", 0.3333, 0.1667, 0.4757], ["Ga", 0.5, 0.5, 0.4757], ["Ga", 0.6667, 0.8333, 0.4757], ["Ga", 0.5, 0.0, 0.4757], ["Ga", 0.6667, 0.3333, 0.4757], ["Ga", 0.8333, 0.6667, 0.4757], ["Ga", 0.8333, 0.1667, 0.4757], ["N", 0.1667, 0.6667, 0.4624], ["N", 0.3333, 1.0, 0.4624], ["N", 0.1667, 0.1667, 0.4624], ["N", 0.3333, 0.5, 0.4624], ["N", 0.5, 0.8333, 0.4624], ["N", 0.5, 0.3333, 0.4624], ["N", 0.6667, 0.6667, 0.4624], ["N", 0.8333, 1.0, 0.4624], ["N", 0.6667, 0.1667, 0.4624], ["N", 0.8333, 0.5, 0.4624], ["N", 0.0, 0.8333, 0.4624], ["N", 1.0, 0.3333, 0.4624], ["Ga", 0.1667, 0.6667, 0.4217], ["Ga", 0.3333, 1.0, 0.4217], ["Ga", 0.1667, 0.1667, 0.4217], ["Ga", 0.3333, 0.5, 0.4217], ["Ga", 0.5, 0.8333, 0.4217], ["Ga", 0.5, 0.3333, 0.4217], ["Ga", 0.6667, 0.6667, 0.4217], ["Ga", 0.8333, 1.0, 0.4217], ["Ga", 0.6667, 0.1667, 0.4217], ["Ga", 0.8333, 0.5, 0.4217], ["Ga", 0.0, 0.8333, 0.4217], ["Ga", 1.0, 0.3333, 0.4217], ["N", 0.0, 0.5, 0.4084], ["N", 0.1667, 0.8333, 0.4084], ["N", 0.0, 0.0, 0.4084], ["N", 0.1667, 0.3333, 0.4084], ["N", 0.3333, 0.6667, 0.4084], ["N", 0.3333, 0.1667, 0.4084], ["N", 0.5, 0.5, 0.4084], ["N", 0.6667, 0.8333, 0.4084], ["N", 0.5, 0.0, 0.4084], ["N", 0.6667, 0.3333, 0.4084], ["N", 0.8333, 0.6667, 0.4084], ["N", 0.8333, 0.1667, 0.4084], ["Ga", 0.0, 0.5, 0.3676], ["Ga", 0.1667, 0.8333, 0.3676], ["Ga", 0.0, 0.0, 0.3676], ["Ga", 0.1667, 0.3333, 0.3676], ["Ga", 0.3333, 0.6667, 0.3676], ["Ga", 0.3333, 0.1667, 0.3676], ["Ga", 0.5, 0.5, 0.3676], ["Ga", 0.6667, 0.8333, 0.3676], ["Ga", 0.5, 0.0, 0.3676], ["Ga", 0.6667, 0.3333, 0.3676], ["Ga", 0.8333, 0.6667, 0.3676], ["Ga", 0.8333, 0.1667, 0.3676], ["N", 0.1667, 0.6667, 0.3543], ["N", 0.3333, 1.0, 0.3543], ["N", 0.1667, 0.1667, 0.3543], ["N", 0.3333, 0.5, 0.3543], ["N", 0.5, 0.8333, 0.3543], ["N", 0.5, 0.3333, 0.3543], ["N", 0.6667, 0.6667, 0.3543], ["N", 0.8333, 1.0, 0.3543], ["N", 0.6667, 0.1667, 0.3543], ["N", 0.8333, 0.5, 0.3543], ["N", 0.0, 0.8333, 0.3543], ["N", 1.0, 0.3333, 0.3543], ["H", 0.3333, 1.0, 0.3331], ["H", 0.1667, 0.1667, 0.3331], ["H", 0.3333, 0.5, 0.3331], ["H", 0.5, 0.8333, 0.3331], ["H", 0.6667, 0.6667, 0.3331], ["H", 0.6667, 0.1667, 0.3331], ["H", 0.8333, 0.5, 0.3331], ["H", 0.0, 0.8333, 0.3331], ["H", 1.0, 0.3333, 0.3331], ["Ga", 0.0013, 0.4998, 0.0022], ["Ga", 0.1668, 0.8336, 0.9993], ["Ga", 0.0081, 0.999, 0.0011], ["Ga", 0.165, 0.3268, 0.0029], ["Ga", 0.3275, 0.6601, 0.0009], ["Ga", 0.3377, 0.169, 0.9989], ["Ga", 0.4919, 0.499, 0.9991], ["Ga", 0.6694, 0.8349, 0.006], ["Ga", 0.5015, 0.0035, 0.999], ["Ga", 0.6707, 0.3337, 0.0011], ["Ga", 0.8336, 0.6702, 0.9992], ["Ga", 0.8375, 0.1664, 0.9957], ["N", 0.1674, 0.6674, 0.0143], ["N", 0.3341, 0.9994, 0.0129], ["N", 0.1732, 0.1645, 0.0154], ["N", 0.3301, 0.4992, 0.015], ["N", 0.498, 0.8318, 0.0113], ["N", 0.5054, 0.3399, 0.013], ["N", 0.6634, 0.6641, 0.0126], ["N", 0.8365, 0.0011, 0.0132], ["N", 0.6723, 0.1664, 0.0129], ["N", 0.8337, 0.5032, 0.0127], ["N", 0.9991, 0.8292, 0.0142], ["N", 0.9974, 0.3314, 0.0137], ["Ga", 0.1667, 0.6673, 0.0545], ["Ga", 0.3329, 0.0002, 0.0535], ["Ga", 0.1683, 0.1662, 0.0549], ["Ga", 0.333, 0.4997, 0.0548], ["Ga", 0.4982, 0.8335, 0.0542], ["Ga", 0.5001, 0.3339, 0.0537], ["Ga", 0.6662, 0.6644, 0.0543], ["Ga", 0.8358, 0.0027, 0.0543], ["Ga", 0.6685, 0.1666, 0.0535], ["Ga", 0.8332, 0.5006, 0.054], ["Ga", 0.0003, 0.8329, 0.0541], ["Ga", 0.9991, 0.3324, 0.0541], ["N", 0.0, 0.5, 0.0674], ["N", 0.1667, 0.8333, 0.0674], ["N", 0.0, 0.0, 0.0674], ["N", 0.1667, 0.3333, 0.0674], ["N", 0.3333, 0.6667, 0.0674], ["N", 0.3333, 0.1667, 0.0674], ["N", 0.5, 0.5, 0.0674], ["N", 0.6667, 0.8333, 0.0674], ["N", 0.5, 0.0, 0.0674], ["N", 0.6667, 0.3333, 0.0674], ["N", 0.8333, 0.6667, 0.0674], ["N", 0.8333, 0.1667, 0.0674], ["Ga", 0.0, 0.5, 0.1081], ["Ga", 0.1667, 0.8333, 0.1081], ["Ga", 0.0, 0.0, 0.1081], ["Ga", 0.1667, 0.3333, 0.1081], ["Ga", 0.3333, 0.6667, 0.1081], ["Ga", 0.3333, 0.1667, 0.1081], ["Ga", 0.5, 0.5, 0.1081], ["Ga", 0.6667, 0.8333, 0.1081], ["Ga", 0.5, 0.0, 0.1081], ["Ga", 0.6667, 0.3333, 0.1081], ["Ga", 0.8333, 0.6667, 0.1081], ["Ga", 0.8333, 0.1667, 0.1081], ["N", 0.1667, 0.6667, 0.1214], ["N", 0.3333, 1.0, 0.1214], ["N", 0.1667, 0.1667, 0.1214], ["N", 0.3333, 0.5, 0.1214], ["N", 0.5, 0.8333, 0.1214], ["N", 0.5, 0.3333, 0.1214], ["N", 0.6667, 0.6667, 0.1214], ["N", 0.8333, 1.0, 0.1214], ["N", 0.6667, 0.1667, 0.1214], ["N", 0.8333, 0.5, 0.1214], ["N", 0.0, 0.8333, 0.1214], ["N", 1.0, 0.3333, 0.1214], ["Ga", 0.1667, 0.6667, 0.1621], ["Ga", 0.3333, 1.0, 0.1621], ["Ga", 0.1667, 0.1667, 0.1621], ["Ga", 0.3333, 0.5, 0.1621], ["Ga", 0.5, 0.8333, 0.1621], ["Ga", 0.5, 0.3333, 0.1621], ["Ga", 0.6667, 0.6667, 0.1621], ["Ga", 0.8333, 1.0, 0.1621], ["Ga", 0.6667, 0.1667, 0.1621], ["Ga", 0.8333, 0.5, 0.1621], ["Ga", 0.0, 0.8333, 0.1621], ["Ga", 1.0, 0.3333, 0.1621], ["N", 0.0, 0.5, 0.1754], ["N", 0.1667, 0.8333, 0.1754], ["N", 0.0, 0.0, 0.1754], ["N", 0.1667, 0.3333, 0.1754], ["N", 0.3333, 0.6667, 0.1754], ["N", 0.3333, 0.1667, 0.1754], ["N", 0.5, 0.5, 0.1754], ["N", 0.6667, 0.8333, 0.1754], ["N", 0.5, 0.0, 0.1754], ["N", 0.6667, 0.3333, 0.1754], ["N", 0.8333, 0.6667, 0.1754], ["N", 0.8333, 0.1667, 0.1754], ["Ga", 0.0, 0.5, 0.2162], ["Ga", 0.1667, 0.8333, 0.2162], ["Ga", 0.0, 0.0, 0.2162], ["Ga", 0.1667, 0.3333, 0.2162], ["Ga", 0.3333, 0.6667, 0.2162], ["Ga", 0.3333, 0.1667, 0.2162], ["Ga", 0.5, 0.5, 0.2162], ["Ga", 0.6667, 0.8333, 0.2162], ["Ga", 0.5, 0.0, 0.2162], ["Ga", 0.6667, 0.3333, 0.2162], ["Ga", 0.8333, 0.6667, 0.2162], ["Ga", 0.8333, 0.1667, 0.2162], ["N", 0.1667, 0.6667, 0.2295], ["N", 0.3333, 1.0, 0.2295], ["N", 0.1667, 0.1667, 0.2295], ["N", 0.3333, 0.5, 0.2295], ["N", 0.5, 0.8333, 0.2295], ["N", 0.5, 0.3333, 0.2295], ["N", 0.6667, 0.6667, 0.2295], ["N", 0.8333, 1.0, 0.2295], ["N", 0.6667, 0.1667, 0.2295], ["N", 0.8333, 0.5, 0.2295], ["N", 0.0, 0.8333, 0.2295], ["N", 1.0, 0.3333, 0.2295], ["H", 0.3333, 1.0, 0.2507], ["H", 0.1667, 0.1667, 0.2507], ["H", 0.3333, 0.5, 0.2507], ["H", 0.5, 0.8333, 0.2507], ["H", 0.6667, 0.6667, 0.2507], ["H", 0.6667, 0.1667, 0.2507], ["H", 0.8333, 0.5, 0.2507], ["H", 0.0, 0.8333, 0.2507], ["H", 1.0, 0.3333, 0.2507], ["Si", 0.6594, 0.5192, 0.6785], ["Si", 0.3263, 0.6234, 0.8567], ["Al", 0.2847, 0.081, 0.7897], ["O", 0.6335, 0.8331, 0.8983], ["Si", 0.5137, 0.3308, 0.6333], ["O", 0.9382, 0.0979, 0.6608], ["O", 0.7396, 0.9629, 0.7131], ["O", 0.771, 0.7609, 0.8661], ["O", 0.8333, 0.6261, 0.7748], ["O", 0.411, 0.2002, 0.9635], ["N", 0.9489, 0.3594, 0.914], ["O", 0.3646, 0.2126, 0.6217], ["O", 0.4966, 0.0498, 0.8121], ["Al", 0.8167, 0.0914, 0.6884], ["Al", 0.5087, 0.928, 0.7903], ["Al", 0.1336, 0.4717, 0.9022], ["Si", 0.6196, 0.6962, 0.8818], ["O", 0.11, 0.2831, 0.8106], ["O", 0.589, 0.7938, 0.6231], ["O", 0.174, 0.4671, 0.8647], ["Si", 0.2998, 0.7746, 0.8906], ["N", 0.3752, 0.3548, 0.7182], ["Si", 0.1456, 0.2112, 0.7861], ["N", 0.9706, 0.6793, 0.8642], ["Si", 0.4568, 0.0961, 0.8918], ["O", 0.6209, 0.6003, 0.9072], ["O", 0.3046, 0.9919, 0.7621], ["N", 0.0418, 0.0111, 0.9631], ["Si", 0.5128, 0.6717, 0.8212], ["N", 0.5763, 0.8424, 0.811], ["O", 0.3009, 0.0648, 0.8887], ["O", 0.1781, 0.5538, 0.7065], ["O", 0.2209, 0.5478, 0.7652], ["O", 0.2166, 0.1378, 0.677], ["Al", 0.7677, 0.642, 0.9266], ["Si", 0.8829, 0.1883, 0.9225], ["Si", 0.3312, 0.2998, 0.6827], ["N", 0.863, 0.9706, 0.8187], ["O", 0.7592, 0.1965, 0.8255], ["O", 0.4523, 0.5268, 0.9628], ["N", 0.4944, 0.6375, 0.8561], ["Si", 0.2855, 0.2916, 0.7467], ["Si", 0.1482, 0.6602, 0.9497], ["O", 0.6932, 0.3167, 0.9607], ["O", 0.2438, 0.3822, 0.6747], ["N", 0.1217, 0.2572, 0.7528], ["O", 0.4366, 0.7964, 0.6695], ["O", 0.8341, 0.705, 0.961], ["Si", 0.9699, 0.2272, 0.6396], ["N", 0.6811, 0.6658, 0.6623], ["N", 0.3216, 0.2577, 0.7782], ["O", 0.9636, 0.3913, 0.7455], ["O", 0.4655, 0.6358, 0.7142], ["Al", 0.5477, 0.626, 0.6376], ["Si", 0.8511, 0.7048, 0.6546], ["O", 0.0835, 0.6107, 0.8053], ["N", 0.6491, 0.3003, 0.626], ["O", 0.2597, 0.4476, 0.9184], ["O", 0.0619, 0.0121, 0.6212], ["O", 0.1349, 0.5224, 0.6111], ["O", 0.0329, 0.7964, 0.8099], ["O", 0.3354, 0.7816, 0.6171], ["N", 0.9412, 0.787, 0.9111], ["N", 0.2575, 0.7437, 0.8557], ["Si", 0.2413, 0.6254, 0.794], ["O", 0.3716, 0.5598, 0.635], ["N", 0.6551, 0.6655, 0.8072], ["O", 0.9994, 0.5186, 0.9624], ["O", 0.97, 0.8481, 0.6687], ["Si", 0.0416, 0.1544, 0.951], ["Si", 0.9962, 0.6857, 0.7833], ["Si", 0.6991, 0.6575, 0.7737], ["Si", 0.7271, 0.8502, 0.8011], ["O", 0.6484, 0.0071, 0.8583], ["O", 0.5412, 0.1676, 0.8624], ["Al", 0.0181, 0.951, 0.821], ["Si", 0.2651, 0.8363, 0.7535], ["Si", 0.5133, 0.5299, 0.7249], ["N", 0.4466, 0.937, 0.8975], ["O", 0.2095, 0.2329, 0.8638], ["N", 0.551, 0.0133, 0.6263], ["N", 0.1778, 0.3099, 0.9647], ["Al", 0.0665, 0.0186, 0.6567], ["O", 0.3561, 0.6653, 0.8917], ["O", 0.8196, 0.5539, 0.6711], ["N", 0.0916, 0.7102, 0.7541], ["N", 0.1471, 0.6585, 0.9131], ["O", 0.5252, 0.0381, 0.9616], ["N", 0.8856, 0.1633, 0.9584], ["O", 0.0934, 0.0445, 0.7888], ["Al", 0.1978, 0.4566, 0.637], ["O", 0.9614, 0.1874, 0.8598], ["O", 0.8516, 0.1126, 0.757], ["Al", 0.9765, 0.6375, 0.9001], ["Si", 0.9695, 0.2505, 0.7425], ["O", 0.9675, 0.2351, 0.7076], ["Al", 0.2333, 0.0871, 0.8586], ["O", 0.2518, 0.0481, 0.8251], ["Al", 0.8213, 0.0864, 0.8375], ["O", 0.5879, 0.9566, 0.758], ["Si", 0.7252, 0.9553, 0.7468], ["N", 0.0381, 0.9646, 0.8614], ["Al", 0.0128, 0.8507, 0.9469], ["Al", 0.1289, 0.3139, 0.8459], ["O", 0.327, 0.7968, 0.7835], ["Si", 0.2959, 0.4621, 0.9502], ["O", 0.7267, 0.0947, 0.9092], ["Al", 0.8554, 0.4055, 0.9395], ["O", 0.8246, 0.5196, 0.9199], ["O", 0.3309, 0.8085, 0.7263], ["N", 0.499, 0.3673, 0.668], ["N", 0.1446, 0.8024, 0.9606], ["O", 0.8341, 0.1988, 0.6208], ["Si", 0.9295, 0.8025, 0.8751], ["O", 0.7287, 0.1591, 0.6692], ["O", 0.0266, 0.3741, 0.6578], ["Si", 0.6122, 0.9616, 0.8921], ["N", 0.0059, 0.1388, 0.9158], ["Si", 0.6037, 0.112, 0.838], ["Si", 0.676, 0.1684, 0.638], ["Si", 0.5327, 0.1794, 0.9504], ["Al", 0.3697, 0.7127, 0.702], ["Al", 0.1075, 0.5574, 0.7404], ["N", 0.3271, 0.5926, 0.8189], ["O", 0.8782, 0.6942, 0.622], ["O", 0.1113, 0.2799, 0.621], ["Al", 0.1038, 0.3888, 0.6907], ["O", 0.2677, 0.6155, 0.9616], ["N", 0.7493, 0.8317, 0.7649], ["O", 0.5576, 0.5445, 0.7575], ["O", 0.6478, 0.5315, 0.7117], ["Si", 0.472, 0.8427, 0.637], ["Al", 0.04, 0.1132, 0.8812], ["O", 0.5409, 0.2002, 0.9171], ["O", 0.5524, 0.4849, 0.6177], ["Al", 0.0966, 0.7107, 0.838]]}, "structure_after_r2scan": {"lattice_angstrom": [[9.567, 5.524, 0.0], [-9.567, 5.524, 0.0], [0.0, 0.0, 48.061]], "sites_fractional": [["Ga", 0.0114, 0.5012, 0.5834], ["Ga", 0.1683, 0.8339, 0.5792], ["Ga", 0.0077, 0.9993, 0.5858], ["Ga", 0.1602, 0.3276, 0.5818], ["Ga", 0.3143, 0.6588, 0.5881], ["Ga", 0.3338, 0.1711, 0.5845], ["Ga", 0.5013, 0.4952, 0.5805], ["Ga", 0.6553, 0.8305, 0.5839], ["Ga", 0.4975, 0.9938, 0.5868], ["Ga", 0.6685, 0.3295, 0.5852], ["Ga", 0.8373, 0.6673, 0.5855], ["Ga", 0.8297, 0.1647, 0.58], ["N", 0.1646, 0.6702, 0.568], ["N", 0.3356, 0.0036, 0.5722], ["N", 0.168, 0.1663, 0.5697], ["N", 0.3315, 0.4981, 0.5716], ["N", 0.494, 0.8299, 0.5699], ["N", 0.5045, 0.3305, 0.569], ["N", 0.6702, 0.67, 0.5712], ["N", 0.8334, 0.9958, 0.5729], ["N", 0.6628, 0.1628, 0.5701], ["N", 0.8376, 0.4982, 0.5727], ["N", 0.0006, 0.8333, 0.57], ["N", 0.9962, 0.3286, 0.5686], ["Ga", 0.1674, 0.6669, 0.5286], ["Ga", 0.3355, 0.0017, 0.5303], ["Ga", 0.1672, 0.1665, 0.5297], ["Ga", 0.3329, 0.5011, 0.5303], ["Ga", 0.4986, 0.833, 0.5304], ["Ga", 0.5008, 0.3323, 0.5293], ["Ga", 0.6681, 0.6682, 0.5301], ["Ga", 0.8334, 0.9983, 0.5305], ["Ga", 0.6648, 0.166, 0.5298], ["Ga", 0.8339, 0.4996, 0.531], ["Ga", 0.9994, 0.8333, 0.5296], ["Ga", 0.9999, 0.3334, 0.5287], ["N", 0.0, 0.5, 0.5164], ["N", 0.1667, 0.8333, 0.5164], ["N", 0.0, 0.0, 0.5164], ["N", 0.1667, 0.3333, 0.5164], ["N", 0.3333, 0.6667, 0.5164], ["N", 0.3333, 0.1667, 0.5164], ["N", 0.5, 0.5, 0.5164], ["N", 0.6667, 0.8333, 0.5164], ["N", 0.5, 0.0, 0.5164], ["N", 0.6667, 0.3333, 0.5164], ["N", 0.8333, 0.6667, 0.5164], ["N", 0.8333, 0.1667, 0.5164], ["Ga", 0.0, 0.5, 0.4757], ["Ga", 0.1667, 0.8333, 0.4757], ["Ga", 0.0, 0.0, 0.4757], ["Ga", 0.1667, 0.3333, 0.4757], ["Ga", 0.3333, 0.6667, 0.4757], ["Ga", 0.3333, 0.1667, 0.4757], ["Ga", 0.5, 0.5, 0.4757], ["Ga", 0.6667, 0.8333, 0.4757], ["Ga", 0.5, 0.0, 0.4757], ["Ga", 0.6667, 0.3333, 0.4757], ["Ga", 0.8333, 0.6667, 0.4757], ["Ga", 0.8333, 0.1667, 0.4757], ["N", 0.1667, 0.6667, 0.4624], ["N", 0.3333, 1.0, 0.4624], ["N", 0.1667, 0.1667, 0.4624], ["N", 0.3333, 0.5, 0.4624], ["N", 0.5, 0.8333, 0.4624], ["N", 0.5, 0.3333, 0.4624], ["N", 0.6667, 0.6667, 0.4624], ["N", 0.8333, 1.0, 0.4624], ["N", 0.6667, 0.1667, 0.4624], ["N", 0.8333, 0.5, 0.4624], ["N", 0.0, 0.8333, 0.4624], ["N", 1.0, 0.3333, 0.4624], ["Ga", 0.1667, 0.6667, 0.4217], ["Ga", 0.3333, 1.0, 0.4217], ["Ga", 0.1667, 0.1667, 0.4217], ["Ga", 0.3333, 0.5, 0.4217], ["Ga", 0.5, 0.8333, 0.4217], ["Ga", 0.5, 0.3333, 0.4217], ["Ga", 0.6667, 0.6667, 0.4217], ["Ga", 0.8333, 1.0, 0.4217], ["Ga", 0.6667, 0.1667, 0.4217], ["Ga", 0.8333, 0.5, 0.4217], ["Ga", 0.0, 0.8333, 0.4217], ["Ga", 1.0, 0.3333, 0.4217], ["N", 0.0, 0.5, 0.4084], ["N", 0.1667, 0.8333, 0.4084], ["N", 0.0, 0.0, 0.4084], ["N", 0.1667, 0.3333, 0.4084], ["N", 0.3333, 0.6667, 0.4084], ["N", 0.3333, 0.1667, 0.4084], ["N", 0.5, 0.5, 0.4084], ["N", 0.6667, 0.8333, 0.4084], ["N", 0.5, 0.0, 0.4084], ["N", 0.6667, 0.3333, 0.4084], ["N", 0.8333, 0.6667, 0.4084], ["N", 0.8333, 0.1667, 0.4084], ["Ga", 0.0, 0.5, 0.3676], ["Ga", 0.1667, 0.8333, 0.3676], ["Ga", 0.0, 0.0, 0.3676], ["Ga", 0.1667, 0.3333, 0.3676], ["Ga", 0.3333, 0.6667, 0.3676], ["Ga", 0.3333, 0.1667, 0.3676], ["Ga", 0.5, 0.5, 0.3676], ["Ga", 0.6667, 0.8333, 0.3676], ["Ga", 0.5, 0.0, 0.3676], ["Ga", 0.6667, 0.3333, 0.3676], ["Ga", 0.8333, 0.6667, 0.3676], ["Ga", 0.8333, 0.1667, 0.3676], ["N", 0.1667, 0.6667, 0.3543], ["N", 0.3333, 1.0, 0.3543], ["N", 0.1667, 0.1667, 0.3543], ["N", 0.3333, 0.5, 0.3543], ["N", 0.5, 0.8333, 0.3543], ["N", 0.5, 0.3333, 0.3543], ["N", 0.6667, 0.6667, 0.3543], ["N", 0.8333, 1.0, 0.3543], ["N", 0.6667, 0.1667, 0.3543], ["N", 0.8333, 0.5, 0.3543], ["N", 0.0, 0.8333, 0.3543], ["N", 1.0, 0.3333, 0.3543], ["H", 0.3333, 1.0, 0.3331], ["H", 0.1667, 0.1667, 0.3331], ["H", 0.3333, 0.5, 0.3331], ["H", 0.5, 0.8333, 0.3331], ["H", 0.6667, 0.6667, 0.3331], ["H", 0.6667, 0.1667, 0.3331], ["H", 0.8333, 0.5, 0.3331], ["H", 0.0, 0.8333, 0.3331], ["H", 1.0, 0.3333, 0.3331], ["Ga", 0.9998, 0.5004, 0.0018], ["Ga", 0.1654, 0.8345, 0.9991], ["Ga", 0.0069, 0.9999, 0.0007], ["Ga", 0.164, 0.3276, 0.0024], ["Ga", 0.3259, 0.6606, 0.0006], ["Ga", 0.3361, 0.1696, 0.9989], ["Ga", 0.49, 0.4997, 0.9988], ["Ga", 0.6682, 0.8354, 0.0054], ["Ga", 0.5005, 0.005, 0.9986], ["Ga", 0.6693, 0.3345, 0.0009], ["Ga", 0.8325, 0.6711, 0.999], ["Ga", 0.8365, 0.1673, 0.9955], ["N", 0.166, 0.6678, 0.0141], ["N", 0.3332, 0.0003, 0.0129], ["N", 0.1721, 0.1656, 0.0153], ["N", 0.3289, 0.5001, 0.0149], ["N", 0.4968, 0.8327, 0.0111], ["N", 0.5044, 0.341, 0.0129], ["N", 0.662, 0.6645, 0.0125], ["N", 0.8354, 0.0017, 0.0131], ["N", 0.6713, 0.1675, 0.0128], ["N", 0.8327, 0.5038, 0.0126], ["N", 0.9979, 0.8302, 0.0142], ["N", 0.9966, 0.3325, 0.0136], ["Ga", 0.1664, 0.6673, 0.0543], ["Ga", 0.3327, 0.0002, 0.0534], ["Ga", 0.1682, 0.1664, 0.0547], ["Ga", 0.3327, 0.4997, 0.0546], ["Ga", 0.498, 0.8336, 0.054], ["Ga", 0.5, 0.3342, 0.0536], ["Ga", 0.666, 0.6645, 0.0541], ["Ga", 0.8356, 0.0026, 0.054], ["Ga", 0.6683, 0.1667, 0.0533], ["Ga", 0.833, 0.5007, 0.0538], ["Ga", 0.0002, 0.833, 0.054], ["Ga", 0.999, 0.3326, 0.0538], ["N", 0.0, 0.5, 0.0674], ["N", 0.1667, 0.8333, 0.0674], ["N", 0.0, 0.0, 0.0674], ["N", 0.1667, 0.3333, 0.0674], ["N", 0.3333, 0.6667, 0.0674], ["N", 0.3333, 0.1667, 0.0674], ["N", 0.5, 0.5, 0.0674], ["N", 0.6667, 0.8333, 0.0674], ["N", 0.5, 0.0, 0.0674], ["N", 0.6667, 0.3333, 0.0674], ["N", 0.8333, 0.6667, 0.0674], ["N", 0.8333, 0.1667, 0.0674], ["Ga", 0.0, 0.5, 0.1081], ["Ga", 0.1667, 0.8333, 0.1081], ["Ga", 0.0, 0.0, 0.1081], ["Ga", 0.1667, 0.3333, 0.1081], ["Ga", 0.3333, 0.6667, 0.1081], ["Ga", 0.3333, 0.1667, 0.1081], ["Ga", 0.5, 0.5, 0.1081], ["Ga", 0.6667, 0.8333, 0.1081], ["Ga", 0.5, 0.0, 0.1081], ["Ga", 0.6667, 0.3333, 0.1081], ["Ga", 0.8333, 0.6667, 0.1081], ["Ga", 0.8333, 0.1667, 0.1081], ["N", 0.1667, 0.6667, 0.1214], ["N", 0.3333, 1.0, 0.1214], ["N", 0.1667, 0.1667, 0.1214], ["N", 0.3333, 0.5, 0.1214], ["N", 0.5, 0.8333, 0.1214], ["N", 0.5, 0.3333, 0.1214], ["N", 0.6667, 0.6667, 0.1214], ["N", 0.8333, 1.0, 0.1214], ["N", 0.6667, 0.1667, 0.1214], ["N", 0.8333, 0.5, 0.1214], ["N", 0.0, 0.8333, 0.1214], ["N", 1.0, 0.3333, 0.1214], ["Ga", 0.1667, 0.6667, 0.1621], ["Ga", 0.3333, 1.0, 0.1621], ["Ga", 0.1667, 0.1667, 0.1621], ["Ga", 0.3333, 0.5, 0.1621], ["Ga", 0.5, 0.8333, 0.1621], ["Ga", 0.5, 0.3333, 0.1621], ["Ga", 0.6667, 0.6667, 0.1621], ["Ga", 0.8333, 1.0, 0.1621], ["Ga", 0.6667, 0.1667, 0.1621], ["Ga", 0.8333, 0.5, 0.1621], ["Ga", 0.0, 0.8333, 0.1621], ["Ga", 1.0, 0.3333, 0.1621], ["N", 0.0, 0.5, 0.1754], ["N", 0.1667, 0.8333, 0.1754], ["N", 0.0, 0.0, 0.1754], ["N", 0.1667, 0.3333, 0.1754], ["N", 0.3333, 0.6667, 0.1754], ["N", 0.3333, 0.1667, 0.1754], ["N", 0.5, 0.5, 0.1754], ["N", 0.6667, 0.8333, 0.1754], ["N", 0.5, 0.0, 0.1754], ["N", 0.6667, 0.3333, 0.1754], ["N", 0.8333, 0.6667, 0.1754], ["N", 0.8333, 0.1667, 0.1754], ["Ga", 0.0, 0.5, 0.2162], ["Ga", 0.1667, 0.8333, 0.2162], ["Ga", 0.0, 0.0, 0.2162], ["Ga", 0.1667, 0.3333, 0.2162], ["Ga", 0.3333, 0.6667, 0.2162], ["Ga", 0.3333, 0.1667, 0.2162], ["Ga", 0.5, 0.5, 0.2162], ["Ga", 0.6667, 0.8333, 0.2162], ["Ga", 0.5, 0.0, 0.2162], ["Ga", 0.6667, 0.3333, 0.2162], ["Ga", 0.8333, 0.6667, 0.2162], ["Ga", 0.8333, 0.1667, 0.2162], ["N", 0.1667, 0.6667, 0.2295], ["N", 0.3333, 1.0, 0.2295], ["N", 0.1667, 0.1667, 0.2295], ["N", 0.3333, 0.5, 0.2295], ["N", 0.5, 0.8333, 0.2295], ["N", 0.5, 0.3333, 0.2295], ["N", 0.6667, 0.6667, 0.2295], ["N", 0.8333, 1.0, 0.2295], ["N", 0.6667, 0.1667, 0.2295], ["N", 0.8333, 0.5, 0.2295], ["N", 0.0, 0.8333, 0.2295], ["N", 1.0, 0.3333, 0.2295], ["H", 0.3333, 1.0, 0.2507], ["H", 0.1667, 0.1667, 0.2507], ["H", 0.3333, 0.5, 0.2507], ["H", 0.5, 0.8333, 0.2507], ["H", 0.6667, 0.6667, 0.2507], ["H", 0.6667, 0.1667, 0.2507], ["H", 0.8333, 0.5, 0.2507], ["H", 0.0, 0.8333, 0.2507], ["H", 1.0, 0.3333, 0.2507], ["Si", 0.6605, 0.5286, 0.6782], ["Si", 0.3212, 0.6276, 0.8564], ["Al", 0.2811, 0.0894, 0.7889], ["O", 0.6273, 0.8367, 0.8986], ["Si", 0.5165, 0.3367, 0.6332], ["O", 0.9362, 0.0998, 0.6605], ["O", 0.7365, 0.9686, 0.7129], ["O", 0.7665, 0.7672, 0.8664], ["O", 0.8312, 0.6329, 0.7746], ["O", 0.4082, 0.2019, 0.9636], ["N", 0.9445, 0.3623, 0.9138], ["O", 0.3668, 0.2212, 0.6212], ["O", 0.4922, 0.0543, 0.8124], ["Al", 0.8176, 0.0966, 0.6884], ["Al", 0.5062, 0.9348, 0.7904], ["Al", 0.1291, 0.4755, 0.9018], ["Si", 0.6147, 0.7008, 0.8819], ["O", 0.109, 0.2885, 0.8102], ["O", 0.5904, 0.7995, 0.6228], ["O", 0.1687, 0.471, 0.8643], ["Si", 0.2957, 0.7787, 0.8903], ["N", 0.3734, 0.3671, 0.7173], ["Si", 0.1429, 0.2175, 0.7852], ["N", 0.9633, 0.6819, 0.8639], ["Si", 0.4527, 0.1005, 0.8916], ["O", 0.6164, 0.6048, 0.9073], ["O", 0.3028, 0.9983, 0.762], ["N", 0.0397, 0.0128, 0.9628], ["Si", 0.5104, 0.679, 0.8213], ["N", 0.575, 0.8499, 0.8111], ["O", 0.2972, 0.0696, 0.8883], ["O", 0.1769, 0.5611, 0.7064], ["O", 0.2161, 0.5531, 0.7651], ["O", 0.2153, 0.1514, 0.6761], ["Al", 0.7637, 0.6465, 0.9264], ["Si", 0.8799, 0.1913, 0.9222], ["Si", 0.3319, 0.3121, 0.682], ["N", 0.8624, 0.9782, 0.8183], ["O", 0.7556, 0.2008, 0.8254], ["O", 0.4487, 0.5285, 0.9627], ["N", 0.49, 0.6421, 0.856], ["Si", 0.2851, 0.3033, 0.7462], ["Si", 0.1437, 0.6613, 0.9493], ["O", 0.6907, 0.3177, 0.9605], ["O", 0.2464, 0.3982, 0.6733], ["N", 0.1206, 0.267, 0.7519], ["O", 0.4321, 0.7956, 0.6688], ["O", 0.8315, 0.7069, 0.961], ["Si", 0.9685, 0.2303, 0.6396], ["N", 0.685, 0.6749, 0.6615], ["N", 0.3194, 0.2656, 0.7774], ["O", 0.9588, 0.3975, 0.7447], ["O", 0.466, 0.6473, 0.7142], ["Al", 0.5518, 0.6318, 0.6366], ["Si", 0.8544, 0.7107, 0.6543], ["O", 0.0795, 0.617, 0.805], ["N", 0.6491, 0.3025, 0.6258], ["O", 0.255, 0.4508, 0.918], ["O", 0.0632, 0.0123, 0.621], ["O", 0.1367, 0.5208, 0.6113], ["O", 0.03, 0.8029, 0.8096], ["O", 0.3354, 0.7845, 0.6164], ["N", 0.9366, 0.7901, 0.9109], ["N", 0.2523, 0.7483, 0.8555], ["Si", 0.2379, 0.6321, 0.7938], ["O", 0.3757, 0.5594, 0.6313], ["N", 0.6509, 0.6714, 0.807], ["O", 0.9956, 0.52, 0.9622], ["O", 0.9749, 0.8529, 0.6685], ["Si", 0.0386, 0.1554, 0.9505], ["Si", 0.9943, 0.6926, 0.783], ["Si", 0.6964, 0.6637, 0.7737], ["Si", 0.7255, 0.8574, 0.801], ["O", 0.6457, 0.0119, 0.8584], ["O", 0.5394, 0.1728, 0.8627], ["Al", 0.0189, 0.96, 0.8203], ["Si", 0.2633, 0.8432, 0.7531], ["Si", 0.5133, 0.5406, 0.7245], ["N", 0.4419, 0.9412, 0.8974], ["O", 0.2054, 0.2373, 0.8635], ["N", 0.5503, 0.0168, 0.626], ["N", 0.1753, 0.3114, 0.9642], ["Al", 0.0666, 0.0243, 0.6564], ["O", 0.3511, 0.669, 0.8915], ["O", 0.8187, 0.5588, 0.6708], ["N", 0.0899, 0.7171, 0.7539], ["N", 0.1415, 0.6609, 0.9127], ["O", 0.5215, 0.0397, 0.9612], ["N", 0.8831, 0.164, 0.9582], ["O", 0.0901, 0.0503, 0.7873], ["Al", 0.2029, 0.4565, 0.6372], ["O", 0.9579, 0.1925, 0.8597], ["O", 0.8506, 0.1195, 0.7565], ["Al", 0.9706, 0.64, 0.8997], ["Si", 0.9673, 0.258, 0.742], ["O", 0.9675, 0.2419, 0.707], ["Al", 0.2299, 0.0923, 0.8582], ["O", 0.2453, 0.0567, 0.8243], ["Al", 0.818, 0.0912, 0.8373], ["O", 0.5866, 0.9647, 0.7581], ["Si", 0.7228, 0.962, 0.7468], ["N", 0.0347, 0.9689, 0.8611], ["Al", 0.01, 0.8523, 0.9466], ["Al", 0.1255, 0.3184, 0.8456], ["O", 0.3253, 0.8023, 0.783], ["Si", 0.2924, 0.4647, 0.9498], ["O", 0.7223, 0.0986, 0.9094], ["Al", 0.8511, 0.4092, 0.939], ["O", 0.8197, 0.5232, 0.9197], ["O", 0.3304, 0.8181, 0.7258], ["N", 0.4995, 0.3772, 0.6675], ["N", 0.1416, 0.8036, 0.9605], ["O", 0.8334, 0.201, 0.6204], ["Si", 0.9249, 0.8068, 0.8748], ["O", 0.7293, 0.1626, 0.669], ["O", 0.0239, 0.3765, 0.6574], ["Si", 0.6077, 0.9659, 0.8921], ["N", 0.0017, 0.1408, 0.9155], ["Si", 0.6004, 0.1165, 0.8381], ["Si", 0.6758, 0.1712, 0.6379], ["Si", 0.5297, 0.1817, 0.9502], ["Al", 0.3664, 0.7197, 0.7021], ["Al", 0.1036, 0.5635, 0.7404], ["N", 0.3247, 0.6, 0.8187], ["O", 0.884, 0.6979, 0.6219], ["O", 0.1097, 0.279, 0.6212], ["Al", 0.1018, 0.3974, 0.6903], ["O", 0.2635, 0.616, 0.9614], ["N", 0.746, 0.8377, 0.7648], ["O", 0.5556, 0.5511, 0.757], ["O", 0.6472, 0.5425, 0.7111], ["Si", 0.4713, 0.8462, 0.6366], ["Al", 0.0361, 0.117, 0.8806], ["O", 0.5362, 0.2045, 0.917], ["O", 0.5614, 0.4911, 0.6172], ["Al", 0.0911, 0.7156, 0.838]]}, "definitions": "The barrier for holes is the channel's valence edge less the insulator's, and that for electrons is the insulator's conduction edge less the channel's. By our own rule, the glass's valence edge passes over one filled level for every 20 anions, which in oxides usually puts it 0.2 to 0.7 eV under the highest, and with nitrogen can put it further. Its conduction edge passes over up to as many empty levels that are spread over fewer than ten atoms.", "run_times": ["r²SCAN and HSE06 on the channel's crystal (4 atoms): 11 s on 16 vCPUs (Intel Xeon).", "melt, quench and vibrations of the glass with PET-MAD, 6 runs (123 atoms): 1,863 to 3,898 s each on 4 vCPUs (AMD EPYC).", "r²SCAN relaxation of the glass in the DFT code, 6 runs (123 atoms): 107 to 436 s each on 16 vCPUs (AMD EPYC, Intel Xeon).", "levels of the glass in the DFT code, once with HSE06 and twice with dielectric-dependent PBE0, 6 runs (123 atoms): 166 to 406 s each on 16 vCPUs (AMD EPYC, Intel Xeon).", "melt and quench of the insulator on the channel with PET-MAD, 10 runs (304 atoms): 1,419 to 1,683 s each on 16 vCPUs (AMD EPYC).", "r²SCAN relaxation of the stack in the DFT code, 10 runs (394 atoms): 332 to 1,007 s each on 16 vCPUs (Intel Xeon)."]}